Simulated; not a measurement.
{"formula": "La6Ti2O5S8", "space_group": "P2_1/m", "property": "spin–orbit splittings at the band edges", "method": {"name": "r²SCAN with spin–orbit coupling", "program": "dft", "known_error": "In our tests on 11 semiconductors with no atom heavier than tellurium, r²SCAN's split-off energies were typically 5% under the measured ones (in Carrier and Wei, arXiv:cond-mat/0403409), while its gaps are usually too narrow, and its spin splittings have had only one test against measurement (Sakano et al., arXiv:1205.3005)."}, "notes": ["The bands, and so the gap, were made self-consistent with spin–orbit coupling, with no atom moved.", "The crystal has an inversion, which with time reversal keeps every level twofold, so no band's spins are split.", "The remaining notes are on the crystal's structure and ground state.", "The gap in r²SCAN is typically 20 to 30% too narrow, by our tests."], "caution": "Some of these results are doubtful; see the notes after them.", "structure": {"cell": {"a": 12.765, "b": 4.011, "c": 16.493, "beta": 97.1}, "sites": [["La", "2e", 0, 0.25, 0.1198], ["La", "2e", 0.0679, 0.25, 0.3828], ["La", "2e", 0.3958, 0.25, 0.3735], ["La", "2e", 0.6146, 0.25, 0.1026], ["La", "2e", 0.6804, 0.25, 0.8516], ["La", "2e", 0.7297, 0.25, 0.3975], ["Ti", "2e", 0.156, 0.25, 0.732], ["Ti", "2e", 0.442, 0.25, 0.7268], ["O", "2e", 0.2886, 0.25, 0.6927], ["O", "2e", 0.4541, 0.25, 0.8387], ["O", "2e", 0.5666, 0.25, 0.2817], ["O", "2e", 0.5836, 0.25, 0.7136], ["O", "2e", 0.8475, 0.25, 0.283], ["S", "2e", 0.0878, 0.25, 0.5681], ["S", "2e", 0.1969, 0.25, 0.8725], ["S", "2e", 0.2252, 0.25, 0.2312], ["S", "2e", 0.392, 0.25, 0.0348], ["S", "2e", 0.4308, 0.25, 0.5618], ["S", "2e", 0.7642, 0.25, 0.5761], ["S", "2e", 0.8872, 0.25, 0.9541], ["S", "2e", 0.9723, 0.25, 0.7452]], "relaxed_in": "r²SCAN", "starting_structure": "a calculated one from the Materials Project"}, "values": {"r²SCAN_gap_without_the_coupling_eV": 1.7, "r²SCAN_gap_with_the_coupling_eV": 1.68, "valence_top_at": "Γ", "conduction_bottom_at": "Γ", "valence_spin_splitting_meV": 0, "valence_spin_splitting_coefficient_α_eV_Å": 0, "conduction_spin_splitting_meV": 0, "conduction_spin_splitting_coefficient_α_eV_Å": 0}, "ground_state": {"method": "r²SCAN", "program": "dft", "energy_above_hull_meV_per_atom": 3, "magnetic_order": "none"}, "notes_on_the_results": {"notes": ["Without the coupling, the valence edge at Γ has three levels within 193 meV. With it, the second pair of levels there lies 144 meV lower than the first, and the third 246 meV lower. The closest fit to one threefold level has a split-off energy of 120 meV. That doesn't count as a value, since without the coupling another level lies only 168 meV beyond them, and may be among those pairs.", "Without the coupling, the conduction edge isn't a threefold level that lies clear of the other bands, so it gets no split-off energy."]}, "run_times": {"this_property": ["r²SCAN+SOC single point with band energies (42 atoms, 12 k-points, with a search for the band edges over many further k-points): 90 s on 16 vCPUs (AMD EPYC)."]}}